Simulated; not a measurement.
{"formula": "LaVI5O16", "space_group": "P2_1/c", "property": "relaxed structure and ground state", "method": {"name": "BLYP", "program": "dft", "in_general": "The crystal is relaxed with density functional theory in a plane-wave PAW code, using BLYP, a GGA functional, with spin. DFT starts from a learned potential's guess (PET-MAD or PET-OMat) where that lies near the starting structure, and from the starting structure too where the guess goes far. A few collinear magnetic orders are tried wherever a moment survives, and the relaxation keeps the starting symmetry unless such an order lowers it. All this is at 0 K, for perfectly ordered crystals, without zero-point energy, spin–orbit coupling, a Hubbard U or long-range dispersion forces."}, "caution": "Some of these results are doubtful; see the notes after them.", "values": {"volume_Å3_per_atom": 17.21, "density_g_per_cm3": 4.53, "formation_energy_eV_per_atom": -0.895, "band_gap_eV": 1.14, "least_direct_gap_eV": 1.14, "magnetic_order": "ferromagnetic", "net_spin_moment_μB_per_formula_unit": 1.0, "largest_atomic_spin_moment_μB": 0.65}, "structure": {"cell": {"a": 7.856, "b": 18.687, "c": 13.05, "beta": 124.24}, "sites": [["La", "4e", 0.0004, 0.2328, 0.253], ["V", "4e", 0.4994, 0.5015, 0.7742], ["I", "4e", 0.033, 0.5075, 0.246], ["I", "4e", 0.1362, 0.6291, 0.5602], ["I", "4e", 0.3016, 0.3266, 0.0966], ["I", "4e", 0.3564, 0.6638, 0.0685], ["I", "4e", 0.4545, 0.1237, 0.0651], ["O", "4e", -0.0001, 0.0968, 0.2091], ["O", "4e", 0.0476, 0.1761, 0.4471], ["O", "4e", 0.1013, 0.045, 0.8824], ["O", "4e", 0.1881, 0.6631, 0.8988], ["O", "4e", 0.1939, 0.6966, 0.4797], ["O", "4e", 0.2107, 0.6831, 0.6965], ["O", "4e", 0.2462, 0.1908, 0.9781], ["O", "4e", 0.2455, 0.2141, 0.7032], ["O", "4e", 0.2861, 0.0748, 0.619], ["O", "4e", 0.3052, 0.522, 0.2931], ["O", "4e", 0.3283, 0.5651, 0.0841], ["O", "4e", 0.3208, 0.515, 0.7991], ["O", "4e", 0.3586, 0.0865, 0.157], ["O", "4e", 0.3539, 0.6865, 0.3175], ["O", "4e", 0.3755, 0.5749, 0.6259], ["O", "4e", 0.3899, 0.1719, 0.4087]], "relaxed_in": "BLYP", "starting_structure": "a measured one from the Crystallography Open Database", "before_relaxation": {"space_group": "P2_1/c", "cell": {"a": 7.562, "b": 18.102, "c": 12.624, "beta": 124.26}, "sites": [["La", "4e", 0.0119, 0.2338, 0.2602], ["V", "4e", 0.4961, 0.5013, 0.7682], ["I", "4e", 0.0297, 0.5051, 0.2408], ["I", "4e", 0.1288, 0.6293, 0.5518], ["I", "4e", 0.3129, 0.3264, 0.1024], ["I", "4e", 0.3457, 0.6629, 0.0658], ["I", "4e", 0.4579, 0.1247, 0.0631], ["O", "4e", 0.0091, 0.0928, 0.2105], ["O", "4e", 0.0487, 0.1763, 0.4525], ["O", "4e", 0.0943, 0.0515, 0.8741], ["O", "4e", 0.1725, 0.6612, 0.8931], ["O", "4e", 0.2021, 0.6964, 0.4763], ["O", "4e", 0.2177, 0.6822, 0.6935], ["O", "4e", 0.25, 0.1943, 0.9741], ["O", "4e", 0.267, 0.2214, 0.7094], ["O", "4e", 0.2819, 0.0786, 0.6346], ["O", "4e", 0.3116, 0.5223, 0.3], ["O", "4e", 0.318, 0.5646, 0.0859], ["O", "4e", 0.3306, 0.5186, 0.8061], ["O", "4e", 0.3479, 0.0881, 0.1507], ["O", "4e", 0.3518, 0.6863, 0.3128], ["O", "4e", 0.359, 0.57, 0.6107], ["O", "4e", 0.3959, 0.1667, 0.412]]}}, "measured": ["The calculation began from the structure of COD 7026263 (Sun et al., Dalton Transactions, 2010, doi:10.1039/c0dt00305k)."], "notes_on_the_results": {"notes": ["Relaxed LaVO(IO₃)₅: space group P2_1/c, 92 atoms in the primitive cell, 17.21 Å³ per atom, 4.53 g/cm³", "Neighbours: La has 9 O at 2.54 to 2.83 Å. V has 6 O (1 at 1.63 and 5 at 1.99 to 2.20 Å) [VO₆ octahedron, uneven bonds, angles 76 to 104°]. I1, I2, I3, I4 and I5 have 3 O at 1.83 to 1.88 Å [IO₃ trigonal pyramid]. O1, O2, O4, O5, O6, O7, O8, O14 and O16 have 1 I at 1.83 to 1.86 Å and 1 La at 2.54 to 2.83 Å. O3 has 1 I at 1.83 Å. O9, O10, O11, O13 and O15 have 1 I at 1.87 to 1.88 Å and 1 V at 1.99 to 2.20 Å (I–O–V 122 to 140°). O12 has 1 V at 1.63 Å.", "DFT ends in this structure both from the starting structure and from a learned potential's guess.", "Formation energy: −0.895 eV per atom, from double hcp La (space group P6_3/mmc), bcc V (space group Im-3m), solid I₂ (space group Cmce) and O₂ molecules.", "Magnetism: undecided, since a doubled cell would be over our limit of 160 atoms, and so no order that alternates from cell to cell was tried. The results here are for the lowest order that was found without doubling the cell, which is ferromagnetic, with a net moment of 1.00 μB per formula unit (μ₀M = 0.029 T). There too, the lowest states are too close to rank with confidence. The moments within atomic spheres, whose radii are about 0.4 of each atom's shortest bond and so grow with it, are V 0.65, O12 −0.07 μB.", "This is the lowest state found from six collinear starts. With the full k-points, and relaxed only where that promised a gain, the best other state, in which the share of V–V pairs that are opposed is none at 5.89 Å and all at 9.37 Å, lies within 0.1 meV per V of it.", "Band gap (BLYP): 1.14 eV, direct, at a point near k = (0.43, 0, −0.84). Both edges belong to the majority spin. The valence bands are as high at a point near k = (0.25, 0.08, −0.33), to within 0.01 eV. Here k is in the reciprocal axes of the conventional cell."]}, "run_times": {"this_calculation": ["The learned potential PET-OMat, first guess at the structure, which DFT may not use (92 atoms): 17 s on 4 vCPUs (Intel Xeon).", "BLYP single point, 11 runs (92 atoms): from 23 s (6 k-points, light settings) to 3.6 min (24 k-points, spin-polarised) on 16 vCPUs (Intel Xeon), summing to 13 min.", "BLYP relaxation, 2 runs (92 atoms, spin-polarised): 2.0 min (6 k-points, 9 steps) and 5.5 min (18 k-points, 11 steps) on 16 vCPUs (Intel Xeon).", "BLYP single point with band energies, 3 runs (92 atoms, 24 k-points, spin-polarised): from 1.7 min (bands at 10 k-points) to 2.7 min (bands at 32 k-points) on 16 vCPUs (Intel Xeon), summing to 6.1 min.", "Together these used 7.0 vCPU-hours."]}}